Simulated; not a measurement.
{"formula": "Rb2KYF6", "space_group": "Fm-3m", "property": "relaxed structure and formation energy", "method": {"name": "r²SCAN", "program": "dft", "known_error": "On oxides and halides in our tests, it missed measured formation enthalpies by 0.07 eV per atom and volumes by 1% on average. Its competing phases and elements may have used one too. Put on one zero, their energies agreed within 0.13 meV per atom in nine of ten, but about one magnetic run in fifty ended in another state."}, "notes": ["A learned potential took the relaxation's first steps, and DFT finished it. No distortion of lower symmetry was looked for, except any that an order of spins or orbitals brings, so the crystal may be unstable against one.", "The hull is built from a list of measured and predicted phases of these elements, in the same method. Most of those were relaxed by a learned potential and then loosely by DFT, which in a few left the potential's cell as it was.", "In our tests the cohesive energies of 22 transition metals missed by 0.4 eV per atom on average, and a compound carries its elements' errors in proportion.", "The formation energy is relative to bcc Rb, bcc K, hcp Y (ferromagnetic in r²SCAN, unlike the real metal; the moments lower that metal by about 40 meV per Y atom) and F₂ molecules.", "The gap of a halide in r²SCAN is typically 25 to 35% too narrow, by our tests."], "structure": {"cell": {"a": 9.317}, "sites": [["Rb", "8c", 0.25, 0.25, 0.25], ["K", "4a", 0, 0, 0], ["Y", "4b", 0.5, 0.5, 0.5], ["F", "24e", 0.2685, 0, 0]], "relaxed_in": "r²SCAN", "before_relaxation": {"source": "a calculated one from the Materials Cloud three-dimensional crystals database, as copied in the data set Massive Atomic Diversity", "space_group": "Fm-3m", "cell": {"a": 9.301}, "sites": [["Rb", "8c", 0.25, 0.25, 0.25], ["K", "4a", 0, 0, 0], ["Y", "4b", 0.5, 0.5, 0.5], ["F", "24e", 0.2689, 0, 0]]}}, "values": {"formation_energy_eV_per_atom": -3.546, "energy_above_hull_meV_per_atom": 37, "cohesive_energy_eV_per_atom": 4.72, "band_gap_eV": 7.02, "gap_is_direct": true, "least_direct_gap_eV": 7.02, "density_g_per_cm3": 3.39, "volume_Å3_per_atom": 20.22, "magnetic_order": "none", "dimensions_of_bonding": 3, "is_polar": false, "nearest_neighbours_Å": {"Y–F": 2.16, "K–F": 2.5, "Rb–F": 3.3}, "neighbours": {"Rb": "12 F at 3.30 Å [RbF₁₂ cuboctahedron]", "K": "6 F at 2.50 Å [KF₆ octahedron]", "Y": "6 F at 2.16 Å [YF₆ octahedron]", "F": "1 Y at 2.16 Å, 1 K at 2.50 Å and 4 Rb at 3.30 Å"}, "lowest_mixture_of_other_formulas": [{"formula": "Rb2YF5", "space_group": "Pnma", "share_of_atoms": 0.8, "formation_energy_eV_per_atom": -3.746, "structure_is_by_analogy": true}, {"formula": "KF", "space_group": "Fm-3m", "share_of_atoms": 0.2, "formation_energy_eV_per_atom": -2.929, "structure_is_from": "the Materials Project"}], "energy_above_that_mixture_meV_per_atom": 37}, "notes_on_the_results": {"notes": ["Another structure of this formula, one from the Materials Project in space group P2_1/c, lies 31 meV per atom below the crystal. That structure has a formation energy of −3.577 eV per atom and 19.8 Å³ per atom, and is listed with 20 atoms in its primitive cell. On its own mesh of k-points, that structure's gap is 7.3 eV in r²SCAN. The Materials Project or the COD lists a sample in that space group.", "No moments survive from a start with parallel spins.", "The band gap is direct, at Γ."]}, "run_times": {"relaxation_and_ground_state": ["r²SCAN single point, 2 runs (10 atoms): 7 s (4×4×4 k-mesh, spin-polarised) and 7 s (6×6×6 k-mesh) on 4 vCPUs (AMD EPYC).", "r²SCAN relaxation (10 atoms, 4×4×4 k-mesh, 3 steps): 7 s on 4 vCPUs (AMD EPYC).", "r²SCAN single point with band energies, 2 runs (10 atoms, 4×4×4 k-mesh): 6 s (bands at 2 k-points) and 9 s (bands at 32 k-points) on 4 vCPUs (AMD EPYC).", "Together these used 2.4 vCPU-minutes."]}}